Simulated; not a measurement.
{"formula": "CsAuI3", "space_group": "I4/mmm", "property": "formation and cohesive energy", "units": {"formation energy": "eV per atom", "cohesive energy": "eV per atom"}, "notes": ["The measured volume is a single paper's, mostly at room temperature, and other papers' can differ from it by 1 or 2%.", "These energies are for 0 K, without zero-point motion, and without spin–orbit coupling unless their method names it.", "The starting structure is a measured one from the Crystallography Open Database, with 10 atoms in the primitive cell.", "A method without structure_from relaxed the crystal itself. Its time sums all of its runs on this crystal, with any search of magnetic orders. A method with structure_from starts from that ground state, whose runs its time leaves out, and so does one with relaxed_again_from, which then relaxes the crystal by its own method. Runs on elements and free atoms, which many crystals share, are mostly left out too. Machines differ, so like runs' times can differ severalfold. K-points are counted before symmetry."], "calculated": {"the local density approximation": [{"method": "LDA", "program": "our DFT code", "notes": ["Its PAW files were made for PBE, and in tests two programs' LDA formation energies typically differed by 0.01 eV per atom, and by 0.02 in oxides."], "values": {"formation energy": -0.714}, "volume_above_measured_percent": -10.5, "vCPU_hours": 0.21, "longest_run": "Our DFT code, LDA single point with band energies (10 atoms, 75 k-points, bands at 60 k-points): 30 s on 4 vCPUs (Intel Xeon)"}], "GGAs": [{"method": "AM05", "program": "VASP 6.6.1", "values": {"formation energy": -0.692}, "volume_above_measured_percent": 2.6}, {"method": "BLYP", "program": "our DFT code", "values": {"formation energy": -0.776}, "volume_above_measured_percent": 25.3, "vCPU_hours": 0.2, "longest_run": "Our DFT code, BLYP relaxation (10 atoms, 75 k-points, 7 steps): 49 s on 4 vCPUs (Intel Xeon)"}, {"method": "PBE", "program": "VASP 6.6.1", "values": {"formation energy": -0.733}, "volume_above_measured_percent": 8.0}, {"method": "PBE", "program": "our DFT code", "values": {"formation energy": -0.732}, "volume_above_measured_percent": 8.0, "vCPU_hours": 0.21, "longest_run": "Our DFT code, PBE single point with band energies (10 atoms, 75 k-points, bands at 50 k-points): 48 s on 4 vCPUs (Intel Xeon)"}, {"method": "PBEsol", "program": "our DFT code", "values": {"formation energy": -0.709}, "volume_above_measured_percent": -4.6, "vCPU_hours": 0.19, "longest_run": "Our DFT code, PBEsol single point with band energies (10 atoms, 75 k-points, bands at 60 k-points): 37 s on 4 vCPUs (Intel Xeon)"}, {"method": "PBEsol", "program": "VASP 6.6.1", "values": {"formation energy": -0.71}, "volume_above_measured_percent": -4.7}, {"method": "revPBE", "program": "our DFT code", "values": {"formation energy": -0.731}, "volume_above_measured_percent": 24.7, "vCPU_hours": 0.22, "longest_run": "Our DFT code, revPBE relaxation (10 atoms, 75 k-points, 7 steps): 48 s on 4 vCPUs (Intel Xeon)"}, {"method": "RPBE", "program": "our DFT code", "values": {"formation energy": -0.74}, "volume_above_measured_percent": 29.4, "vCPU_hours": 0.25, "longest_run": "Our DFT code, RPBE relaxation (10 atoms, 75 k-points, 8 steps): 53 s on 4 vCPUs (Intel Xeon)"}], "GGAs with dispersion forces": [{"method": "BEEF-vdW", "program": "VASP 6.6.1", "values": {"formation energy": -0.761}, "volume_above_measured_percent": 12.5}, {"method": "optB86b-vdW", "program": "VASP 6.6.1", "values": {"formation energy": -0.732}, "volume_above_measured_percent": -2.7}, {"method": "optB88-vdW", "program": "VASP 6.6.1", "values": {"formation energy": -0.758}, "volume_above_measured_percent": -0.4}, {"method": "PBE+D3", "program": "our DFT code", "values": {"formation energy": -0.697}, "volume_above_measured_percent": -1.9, "vCPU_hours": 0.22, "longest_run": "Our DFT code, PBE+D3 single point with band energies (10 atoms, 75 k-points, bands at 60 k-points): 46 s on 4 vCPUs (Intel Xeon)"}, {"method": "rev-vdW-DF2", "program": "VASP 6.6.1", "values": {"formation energy": -0.726}, "volume_above_measured_percent": -2.0}, {"method": "revPBE+D3", "program": "our DFT code", "values": {"formation energy": -0.656}, "volume_above_measured_percent": -1.0, "vCPU_hours": 0.23, "longest_run": "Our DFT code, revPBE+D3 relaxation (10 atoms, 75 k-points, 6 steps): 38 s on 4 vCPUs (Intel Xeon)"}, {"method": "rVV10", "program": "VASP 6.6.1", "values": {"formation energy": -0.721}, "volume_above_measured_percent": 0.6}, {"method": "vdW-DF-cx", "program": "VASP 6.6.1", "values": {"formation energy": -0.719}, "volume_above_measured_percent": -4.3}, {"method": "vdW-DF2", "program": "VASP 6.6.1", "values": {"formation energy": -0.789}, "volume_above_measured_percent": 12.8}, {"method": "vdW-DF3-opt2", "program": "VASP 6.6.1", "values": {"formation energy": -0.724}, "volume_above_measured_percent": -3.5}], "meta-GGAs": [{"method": "LAK", "program": "VASP 6.6.1", "values": {"formation energy": -0.845}, "volume_above_measured_percent": 8.4}, {"method": "MS2", "program": "VASP 6.6.1", "values": {"formation energy": -0.752}, "volume_above_measured_percent": -0.2}, {"method": "revTPSS", "program": "VASP 6.6.1", "notes": ["In our tests this functional took one or more elements, which it isn't run on, to energies that seem too low by over 0.1 eV per atom. A compound could do the same."], "values": {"formation energy": -0.712}, "volume_above_measured_percent": 1.3}, {"method": "r²SCAN", "program": "our DFT code", "values": {"formation energy": -0.841, "cohesive energy": 2.42}, "volume_above_measured_percent": 3.2, "vCPU_hours": 0.17, "longest_run": "Our DFT code, r²SCAN single point with band energies (10 atoms, 75 k-points, bands at 23 k-points): 34 s on 4 vCPUs (Intel Xeon)"}, {"method": "r²SCAN", "program": "VASP 6.6.1", "values": {"formation energy": -0.842, "cohesive energy": 2.41}, "volume_above_measured_percent": 3.2}, {"method": "r²SCAN", "program": "ABINIT 10.8.3", "values": {"formation energy": -0.831}, "volume_above_measured_percent": 2.9}, {"method": "r²SCAN+D3", "program": "our DFT code", "values": {"formation energy": -0.819}, "volume_above_measured_percent": -0.8, "vCPU_hours": 0.21, "longest_run": "Our DFT code, r²SCAN+D3 relaxation (10 atoms, 3×3×3 k-mesh, 6 steps): 31 s on 4 vCPUs (Intel Xeon)"}, {"method": "r²SCAN+D4", "program": "our DFT code", "values": {"formation energy": -0.817}, "volume_above_measured_percent": 0.4, "vCPU_hours": 0.14, "longest_run": "Our DFT code, r²SCAN+D4 single point (10 atoms, 3×3×3 k-mesh, spin-polarised): 20 s on 4 vCPUs (Intel Xeon)"}, {"method": "r²SCAN+rVV10", "program": "our DFT code", "values": {"formation energy": -0.82, "cohesive energy": 2.61}, "volume_above_measured_percent": -2.4, "vCPU_hours": 0.32, "longest_run": "Our DFT code, r²SCAN+rVV10 relaxation (10 atoms, 5×5×5 k-mesh, 2 steps): 43 s on 4 vCPUs (AMD EPYC 7R13)"}, {"method": "r²SCAN-L", "program": "VASP 6.6.1", "notes": ["In our tests this functional took one or more elements, which it isn't run on, to energies that seem too low by over 0.1 eV per atom. A compound could do the same."], "values": {"formation energy": -0.808}, "volume_above_measured_percent": 3.2}, {"method": "SCAN", "program": "VASP 6.6.1", "values": {"formation energy": -0.836}, "volume_above_measured_percent": 0.5}, {"method": "r²SCAN+rVV10, corrected for spin–orbit coupling", "program": "our DFT code", "structure_from": "r²SCAN+rVV10", "spin_orbit_shift_from": {"formation energy": "r²SCAN+rVV10+SOC in our DFT code"}, "values": {"formation energy": -0.804}, "vCPU_hours": 0.11, "longest_run": "Our DFT code, r²SCAN+rVV10+SOC single point with band energies (10 atoms, 3×3×3 k-mesh, bands at 10 k-points): 38 s on 4 vCPUs (Intel Xeon Platinum 8375C)"}, {"method": "r²SCAN, corrected for spin–orbit coupling", "program": "our DFT code", "structure_from": "r²SCAN", "spin_orbit_shift_from": {"formation energy": "r²SCAN+SOC in our DFT code"}, "values": {"formation energy": -0.826}, "vCPU_hours": 0.04, "longest_run": "Our DFT code, r²SCAN+SOC single point with band energies (10 atoms, 3×3×3 k-mesh, bands at 10 k-points): 9 s on 16 vCPUs (AMD EPYC)"}], "hybrid functionals": [{"method": "B3LYP", "program": "our DFT code", "values": {"formation energy": -0.846}, "volume_above_measured_percent": 21.1, "vCPU_hours": 0.73, "longest_run": "Our DFT code, B3LYP relaxation (10 atoms, 3×3×3 k-mesh, 7 steps): 1.7 min on 16 vCPUs (Intel Xeon)"}, {"method": "HSE06", "program": "our DFT code", "values": {"formation energy": -0.803}, "volume_above_measured_percent": 7.6, "vCPU_hours": 0.69, "longest_run": "Our DFT code, HSE06 relaxation (10 atoms, 3×3×3 k-mesh, 6 steps): 59 s on 16 vCPUs (AMD EPYC)"}, {"method": "HSE06", "program": "VASP 6.6.1", "values": {"formation energy": -0.805}, "volume_above_measured_percent": 7.7}, {"method": "HSE06+D3", "program": "our DFT code", "values": {"formation energy": -0.765}, "volume_above_measured_percent": -5.0, "vCPU_hours": 0.9, "longest_run": "Our DFT code, HSE06+D3 relaxation (10 atoms, 3×3×3 k-mesh, 6 steps): 98 s on 16 vCPUs (Intel Xeon)"}, {"method": "HSEsol", "program": "our DFT code", "values": {"formation energy": -0.791}, "volume_above_measured_percent": -2.0, "vCPU_hours": 1.4, "longest_run": "Our DFT code, HSEsol relaxation (10 atoms, 3×3×3 k-mesh, 6 steps): 2.8 min on 16 vCPUs (AMD EPYC)"}, {"method": "PBE0", "program": "our DFT code", "values": {"formation energy": -0.814}, "volume_above_measured_percent": 7.8, "vCPU_hours": 0.89, "longest_run": "Our DFT code, PBE0 relaxation (10 atoms, 3×3×3 k-mesh, 6 steps): 93 s on 16 vCPUs (AMD EPYC)"}, {"method": "r²SCAN0", "program": "our DFT code", "values": {"formation energy": -0.883}, "volume_above_measured_percent": 4.3, "vCPU_hours": 0.75, "longest_run": "Our DFT code, r²SCAN0 relaxation (10 atoms, 3×3×3 k-mesh, 5 steps): 77 s on 16 vCPUs (AMD EPYC)"}, {"method": "r²SCANh", "program": "our DFT code", "values": {"formation energy": -0.86}, "volume_above_measured_percent": 3.7, "vCPU_hours": 1.3, "longest_run": "Our DFT code, r²SCANh relaxation (10 atoms, 3×3×3 k-mesh, 5 steps): 2.9 min on 16 vCPUs (Intel Xeon)"}, {"method": "HSE06, corrected for spin–orbit coupling", "program": "our DFT code", "structure_from": "HSE06", "spin_orbit_shift_from": {"formation energy": "r²SCAN+SOC in our DFT code"}, "values": {"formation energy": -0.788}, "vCPU_hours": 1.7, "longest_run": "Our DFT code, HSE06+SOC single point with band energies (10 atoms, 2×2×2 k-mesh, bands at 2 k-points): 2.9 min on 32 vCPUs (Intel Xeon)"}]}, "without_a_value": [{"methods": ["OFR2 in VASP"], "why": "Our set-up doesn't run it."}]}